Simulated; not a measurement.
{"formula": "InGaP2", "space_group": "I-42d", "property": "point defect", "of": {"defect": "Mg on Ga's site"}, "method": {"name": "HSE06 supercell at one k-point, with the atoms held where r²SCAN left them after a search in PBEsol, and corrected for its size", "program": "VASP 6.6.1, with our DFT code for the band gap and the permittivities, and pydefect 0.10.1 for the correction", "known_error": "Only two deep acceptors' levels were checked, which were 0.06 and 0.13 eV deeper than measured."}, "notes": ["Charges from +1 to −1 were calculated, in a supercell of 48 atoms whose images lie 10.6 Å apart. There, at one mean-value k-point, away from Γ, VASP relaxed seven defect structures with PBEsol, and then, with r²SCAN, the best at each charge that the defect held. A relaxation stops, often at its first step in the second functional, once it is predicted to gain under 4 meV more in the first or 8 meV in the second, and that gain is counted. One that runs out of steps may have up to 50 meV left. The size correction (after Kumagai and Oba) uses a static permittivity of 12.1 to 12.2 by axis.", "Only the nearest neighbours are listed, so longer bonds may be left out.", "A shallow level's depth isn't the hybrid's own, since the model takes its mass and permittivity from the study in r²SCAN.", "The remaining notes are on the crystal's structure and ground state.", "The gap in r²SCAN is typically 20 to 30% too narrow, by our tests."], "caution": "Some of these results are doubtful; see the notes after them.", "values": {"host_band_gap_eV": 1.97, "stable_charges": [0, -1], "transition_levels": [{"charges": "0/-1", "above_valence_band_eV": 0.04, "below_conduction_band_eV": 1.93, "kind": "shallow acceptor"}]}, "structure": {"cell": {"a": 5.69, "c": 11.279}, "sites": [["In", "4a", 0, 0, 0], ["Ga", "4b", 0, 0, 0.5], ["P", "8d", 0.2771, 0.25, 0.125]], "relaxed_in": "r²SCAN", "starting_structure": "a calculated one from the Alexandria database"}, "ground_state": {"method": "r²SCAN", "program": "our DFT code", "energy_above_hull_meV_per_atom": 12, "magnetic_order": "none"}, "notes_on_the_results": {"notes": ["VASP then ran HSE06 on two of the defect's structures and on the perfect cell, with the atoms held. Those are the states that were stable in r²SCAN or might become so, and the hybrid hasn't tested any other charge. The valence-band top is the perfect cell's highest level, moved by r²SCAN's step from its k-point to the true top, and the gap of 2.0 eV is HSE06's by our DFT code.", "As the Fermi level rises through the gap, the defect's charge goes from 0 to −1. (0/−1) is shallow: no deeper state of its hole was found, and a hydrogen-like model with a calculated band mass of 0.44 free-electron masses binds it by roughly 0.04 eV. No positive state was found to be stable in the gap.", "Counting from the valence-band top, the study from r²SCAN's energies, in the same gap, has (0/−1) shallow, about 0.04 eV from the valence-band top by a hydrogen-like model.", "At a charge of −1, it has 4 P at 2.46 Å, where Ga had 4 P at 2.37 Å.", "In HSE06 some of the charge is in a band at a charge of 0, so that state is left out.", "These further numbers aren't settled. A state at a charge of 0 isn't counted, since some of the charge is in a band. If it is counted, then by HSE06's own states, at 0 and −1, (0/−1) lies 0.19 eV above the valence-band top. The energy of so spread a hole depends on the cell. At its one k-point, the perfect crystal's highest filled level lies 0.17 eV below the valence-band top, and the hole gains up to 0.12 eV by exchange with itself.", "The remaining notes are on the crystal's structure and ground state.", "Learned potentials relaxed some other structures of this formula and put them higher, and DFT didn't calculate them, so one may still be lower."]}, "run_times": {"this_property": ["Our DFT code, r²SCAN single point (8 atoms, 75 k-points): 7 s on 4 vCPUs (AMD EPYC).", "Our DFT code, HSE06 single point with band energies (8 atoms, 75 k-points, bands at 3 k-points): 41 s on 16 vCPUs (Intel Xeon).", "Our DFT code, r²SCAN single point with band energies (8 atoms, 5×5×5 k-mesh, bands at 4 k-points): 5 s on 4 vCPUs (AMD EPYC).", "Our DFT code, r²SCAN DFPT Γ-point phonons, permittivity and Born charges with their ground state (8 atoms, 75 k-points, 8×8×8 k-mesh for the density and further k-points of its own for the field's response): 34 s on 16 vCPUs (AMD EPYC).", "pydefect, finite-size charge corrections, 7 runs: 2 to 3 s each on 4 vCPUs, summing to 15 s.", "Its runs, timed or not, include those on the perfect crystal, and the semilocal search for the defect's structures."]}}